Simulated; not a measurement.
{"formula": "Zr3RhAu2Al3", "space_group": "P-62m", "property": "relaxed structure and formation energy", "method": {"name": "r²SCAN", "program": "our DFT code", "known_error": "On alloys and other crystals with few anions or none in our tests, it missed measured formation enthalpies by 0.05 eV per atom and volumes by 1.5% on average. Its competing phases and elements may have used one too. Put on one zero, their energies agreed within 0.13 meV per atom in nine of ten, but about one magnetic run in fifty ended in another state."}, "notes": ["A learned potential took the relaxation's first steps, and DFT finished it. No distortion of lower symmetry was looked for, except any that an order of spins or orbitals brings, so the crystal may be unstable against one.", "The values with spin–orbit coupling rest on a further run, with no atom moved. All the others leave it out. In our tests on six compounds, our DFT code and VASP differed by 0.01 eV per atom on average in the coupling's effect on the formation energy.", "The hull is built from a list of measured and predicted phases of these elements, in the same method. Most of those were relaxed by a learned potential and then loosely by DFT, which in a few left the potential's cell as it was.", "In our tests the cohesive energies of 22 transition metals missed by 0.4 eV per atom on average, and a compound carries its elements' errors in proportion.", "The states at the Fermi level are averaged over about 0.1 eV.", "The formation energy is relative to ω-Zr (lower in r²SCAN than its usual form), fcc Rh, fcc Au and fcc Al.", "Our list of phases has no other structure of this formula, so none was compared."], "structure": {"cell": {"a": 6.753, "c": 4.12}, "sites": [["Zr", "3f", 0.4082, 0, 0], ["Rh", "1a", 0, 0, 0], ["Au", "2d", "1/3", "2/3", 0.5], ["Al", "3g", 0.7604, 0, 0.5]], "relaxed_in": "r²SCAN", "before_relaxation": {"source": "a calculated one from the Alexandria database", "space_group": "P-62m", "cell": {"a": 6.811, "c": 4.12}, "sites": [["Zr", "3f", 0.4071, 0, 0], ["Rh", "1a", 0, 0, 0], ["Au", "2d", "1/3", "2/3", 0.5], ["Al", "3g", 0.7595, 0, 0.5]]}}, "values": {"formation_energy_eV_per_atom": -0.827, "energy_above_hull_meV_per_atom": 0, "cohesive_energy_eV_per_atom": 5.29, "band_gap_eV": 0.0, "states_at_fermi_level_per_eV_per_atom": 0.44, "unenhanced_sommerfeld_coefficient_mJ_per_K2_per_mol_of_atoms": 1.05, "density_g_per_cm3": 8.69, "volume_Å3_per_atom": 18.08, "magnetic_order": "none", "formation_energy_with_spin_orbit_eV_per_atom": -0.859, "band_gap_with_spin_orbit_eV": 0.0, "states_at_fermi_level_with_spin_orbit_per_eV_per_atom": 0.46, "dimensions_of_bonding": 3, "is_polar": false, "nearest_neighbours_Å": {"Rh–Al": 2.62, "Au–Al": 2.63, "Zr–Rh": 2.76}, "neighbours": {"Zr": "1 Rh at 2.76 Å, 4 Au at 2.90 Å, 6 Al (2 at 3.15 and 4 at 3.16 Å) and 4 Zr at 3.54 Å", "Rh": "6 Al at 2.62 Å and 3 Zr at 2.76 Å", "Au": "3 Al at 2.63 Å and 6 Zr at 2.90 Å", "Al": "2 Rh at 2.62 Å, 2 Au at 2.63 Å, 2 Al at 2.80 Å and 6 Zr (2 at 3.15 and 4 at 3.16 Å)"}, "shortest_distances_of_other_pairs_Å": {"Au–Au": 3.9}, "lowest_mixture_of_other_formulas": [{"formula": "ZrAuAl", "space_group": "Pnma", "share_of_atoms": 0.667, "formation_energy_eV_per_atom": -0.689, "structure_is_from": "Alexandria"}, {"formula": "ZrRhAl", "space_group": "P-62m", "share_of_atoms": 0.333, "formation_energy_eV_per_atom": -0.918, "structure_is_by_analogy": true}], "energy_above_that_mixture_meV_per_atom": -62}, "notes_on_the_results": {"notes": ["The relaxed crystal is itself among the listed phases, one from Alexandria.", "No lower state came from starting with parallel or opposed spins."]}, "run_times": {"relaxation_and_ground_state": ["The learned potential PET-MAD, first guess at the structure, which DFT may not use (9 atoms): 10 s on 4 vCPUs (Intel Xeon).", "Our DFT code, r²SCAN single point, 11 runs: from 12 s (9 atoms, 243 k-points, light settings) to 33 s (18 atoms, 135 k-points, spin-polarised, light settings) on 4 vCPUs (AMD EPYC), summing to 3.4 min.", "Our DFT code, r²SCAN single point, 3 runs (18 atoms, spin-polarised, light settings): from 27 s (162 k-points) to 28 s (180 k-points) on 16 vCPUs (AMD EPYC), summing to 82 s.", "Our DFT code, r²SCAN relaxation (9 atoms, 324 k-points, 5 steps): 28 s on 4 vCPUs (AMD EPYC).", "Our DFT code, r²SCAN single point with band energies (9 atoms, 360 k-points, bands at 134 k-points): 13 s on 16 vCPUs (AMD EPYC).", "Our DFT code, r²SCAN single point with density of states (9 atoms, 175 k-points, 1,400-point k-mesh for the density of states): 31 s on 4 vCPUs (AMD EPYC).", "Our DFT code, r²SCAN+SOC single point with density of states (9 atoms, 175 k-points, 1,400-point k-mesh for the density of states): 25 s on 16 vCPUs (AMD EPYC).", "Together these used 50 vCPU-minutes."]}}